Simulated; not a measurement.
{"title": "A matched pair for the selective deposition of HfO₂: HfCl₄, with SiMe₂(NMe₂)₂ as the inhibitor, on oxidised Co and on SiO₂", "precursor": "HfCl₄ [hafnium tetrachloride]", "inhibitor": "SiMe₂(NMe₂)₂ [bis(dimethylamino)dimethylsilane]", "co-reactant": "H₂O [water]", "series": ["Selective deposition: HfCl₄ [hafnium tetrachloride], after SiMe₂(NMe₂)₂ [bis(dimethylamino)dimethylsilane], on two surfaces. The first is each member in turn, and the second is amorphous SiO₂ with 4.1 OH per nm²", "Selective deposition: HfCl₄ [hafnium tetrachloride], after each inhibitor, on two surfaces. The first is wurtzite CoO(0001) with 5.7 bridging OH per nm² (a model of cobalt's native oxide), and the second is amorphous SiO₂ with 4.1 OH per nm²"], "method": "Plane-wave PAW DFT, on periodic slabs. Learned potentials quenched any glass and proposed the poses and paths, and r²SCAN+rVV10 refined the lowest, so it gives the structures, bond lengths and charges. The other functionals' energies are single points on those structures, with hybrids only where the slab has a gap. A lower pose or path may exist, and only a few sorts of first reaction were searched. On a layer those were up to three sorts at what is left of the surface, and one attack on the inhibitor.", "known_errors": "Such calculations failed our test of whether they predict a measured selectivity. A kinetic rule, which we fixed beforehand, turned their energies into a call of growth on one surface, on the other, or with no selectivity. It was right for 22 of 50 published cases (44%), where always saying “no selectivity” is right for 25. Of the 25 selective cases it got 6 and had 3 backwards, and it called 9 of the other 25 selective. Where all the functionals agreed it was right for 19 of 38. On 24 further cases it got 11, as does that same guess. This tests the slabs, the energies and that rule together, and says nothing of any one energy's accuracy. The simpler comparisons of rates that are given here weren't tested themselves, and neither they nor the methods' agreement should be read as a forecast of whether or where a film grows. Each surface is one small, ideal patch, which is taken to stay as it is. A rate is that of the most reactive site that was found, however scarce, so a face with few such sites can seem as reactive as one with many. Steps, grain boundaries, dirt, later reactions, the precursor's decomposition in the gas and the growth of nuclei are left out, so a ratio of first steps' rates isn't a film's selectivity. This method's transition states missed our check against measurements: r²SCAN+rVV10 put 18 of 19, mostly of small molecules on silicon and metals, lower against the gas than experiments do, and was off by 0.38 eV on average (76% of their mean size, or 3.7 decades in a rate at 250 °C), and rev-vdW-DF2 by 0.30 eV (59%). A second check judged r²SCAN+rVV10's mean errors by pass marks that we fixed beforehand. Its measurements are mostly of small molecules, and its desorptions mostly of weakly bound ones, near 200 K. The 55 free-energy barriers to desorption from metals were 22% off, mostly too high, which passes, but is no better than guessing one value for all (rev-vdW-DF2 was 30% off, mostly too low, and misses). Without Au and Ag r²SCAN+rVV10's error is 32%, which would miss. The 31 on bare oxides and graphite were 18% off, which passes (rev-vdW-DF2 was 29% off, and misses). The 20 prefactors of desorption were 1.5 decades off, mostly too high, which only just passes, but is no better than guessing one value for all. The 16 free-energy barriers to a first reaction on metals were 26% off, mostly too low, which misses (rev-vdW-DF2 was 26% off, mostly too low, and misses). The 14 free-energy barriers to a layer's decomposition on metals were 51% off, mostly too high, which misses, and is no better than guessing one value for all (rev-vdW-DF2 was 50% off, and misses). The worst was four times too high, in a perfect layer that left its fragments no free site, and 3 more layers gave no value. The 10 chances that a precursor reacts at a collision were 4.2 decades off, too high in 8, which misses, and is no better than guessing one value for all (rev-vdW-DF2 was 4.0 decades off, too high in 8, and misses). About half of those references are our estimates from the dose that saturates a face, whereas the calculation is for its best site. The 12 chances that H₂ or CH₄ reacts at a collision with a metal were 1.6 decades off, too high in 12, which passes (rev-vdW-DF2 was 1.0 decades off, too high in 10, and passes). The 43 full layers' densities were 27% off, which misses. On metals the outcome was right for 42 of 43 molecules that react on heating, and 18 of 27 that leave whole, which misses. Another 5 of its slowest cases hadn't ended. No rate was checked for a precursor of Mo, Ru or Hf, on a native oxide, or for any precursor on a layer. On the cobalt oxide, rev-vdW-DF2 and optB88-vdW nearly close the slab's gap (to 0.1 and 0.2 eV, against 0.9 in r²SCAN+rVV10 and 2.6 in HSE06-D3(BJ)), so their values there deserve less trust. For two layers' loss by heat they put the products 0.4 to 1.1 eV (18 to 36%) below r²SCAN+rVV10's, where HSE06-D3(BJ) put them 0.3 eV above. The SiO₂ slab isn't in its lowest form. The values here count from the slab as it was prepared, unless they say otherwise.", "definitions": "Energies are electronic ones, in eV, with no zero-point term. A binding energy, a top and a reaction energy count from the surface and the molecule apart, and are negative where they lie lower. A reaction's top is its highest saddle, or what stands in for one, and its products may lie higher still. Its barrier is that top above the whole molecule's bound state, as it's given. No barrier was searched between that state and the gas or a path's start, so the desorption barrier is taken as the binding's size. A reaction's values are those of the site where its path was followed, and its product may lie lower at another. A table of the fastest reaction's rates takes each method's own fastest at each temperature. But on a layer each reaction's way in from the gas was followed too, and gives the top where it's the harder step. A layer's loss counts from the intact layer, with any co-reactant apart. It's that of one of the better-held molecules, so a weaker one may go sooner, and the last ones later. A method that has no value for it is given r²SCAN+rVV10's in the fates. Those and the uptakes are a freshly dosed layer's, before any co-reactant. A star marks what is bound to the surface, and ·H a molecule or ligand that has taken up a hydrogen.", "rates": {"about": "Rates are by transition-state theory, from each named method's energies on r²SCAN+rVV10's structures, with a value for each temperature. The spread is the range of the methods' logarithms. rev-vdW-DF2 and optB88-vdW are close kin, so their agreement shows little. Gases are ideal, with their translation, rigid rotation, symmetry number and spin. Calculated vibrations are r²SCAN+rVV10's harmonic ones, of the whole molecule and of the surface's light atoms that it engages. A small imaginary one counts as real, and any under 50 cm⁻¹ is raised to that. Vibrations from the clean face are r²SCAN+rVV10's harmonic ones for the same sort of state without the inhibitor, so they leave out any entropy that crowding takes. Estimated vibrations come from a rule of ours, which turns a gas's rigid motions into soft vibrations and is fitted to calculated ones, so their prefactors are only typical ones. On 919 calculated states, most of them outside that fit, it misses the free energy's thermal part by 12% on average (about 13-fold in a rate at 280 °C), and by far more with bulky ligands, so it's shifted to match a like calculated state where there is one. Every site is taken to cover 0.2 nm², to match the calculated one, to ignore its neighbours and to trap each molecule that strikes it while it's empty. Desorption follows from that by detailed balance. “At once” marks a constant over kT/h, about 10¹³ s⁻¹, where this theory fails and no spread is given. A reaction's rate is how fast an unreacted site is converted for good, if that were its only reaction. A product can fall back until its by-product leaves, or until a further step uses it up, which is assumed to take a second. Only the time that a site spends unreacted is counted, so a rate can exceed that step's. A layer's group that leaves as a molecule counts as lost only once it's in the gas. The rate includes the wait for a molecule, so it can't exceed the collisions, and methods that all reach that limit may still differ on the barrier. Tunnelling, other conformers and a weakly bound molecule's free gliding are left out, so the spread isn't the whole error. These are single steps on an ideal face, and not rates of growth.", "celsius": [150, 250, 350], "pressures_Pa": {"precursor": 10, "inhibitor": 100, "co-reactant": 100}}, "surfaces": {"oxidised Co": {"is": "wurtzite CoO(0001) with 5.7 bridging OH per nm² (a model of cobalt's native oxide)", "note": "A real native oxide is disordered, has the metal beneath it, and is closer to Co(OH)₂ and rock-salt CoO, whose Co has six bonds. Wurtzite stands in for those because a rock-salt slab had several orbital states within about 0.1 eV, between which repeated runs differed. No Hubbard U is applied to Co.", "slab's_band_edges_from_the_vacuum_eV": {"r²SCAN+rVV10": {"highest_filled": -4.19, "lowest_empty": -3.25}, "HSE06-D3(BJ)": {"highest_filled": -5.26, "lowest_empty": -2.65}}}, "SiO₂": {"is": "amorphous SiO₂ with 4.1 OH per nm²", "note": "This is one patch of 1.5 nm² of one glass, whose sites differ from each other and from other patches'. It has strained small rings, and hollows about 5 Å deep.", "slab's_band_edges_from_the_vacuum_eV": {"r²SCAN+rVV10": {"highest_filled": -8.15, "lowest_empty": -1.93}, "HSE06-D3(BJ)": {"highest_filled": -9.09, "lowest_empty": -1.75}}}}, "precursor_on_the_clean_surfaces": {"SiO₂": {"cell": "1.45 nm², 101 atoms before the gas, 1×1 k-points and 540 eV", "whole_molecule": {"held_by": "2 bonds between its Hf and the face's O and 2 hydrogen bonds between its Cl and the face's H", "shortest_distances_Å": {"its Hf to the face's O": 2.32, "its Cl to the face's H": 2.36}, "its_most_stretched_bond": "Hf–Cl, by 6%", "bader_charge_of_the_bound_molecule_e": -0.04, "binding_energy_eV": {"r²SCAN+rVV10": -1.32, "rev-vdW-DF2": -1.03, "optB88-vdW": -1.28, "HSE06-D3(BJ)": -1.36, "ωB97M-V": -1.44, "spread": "0.41 eV (31%)"}, "vibrations": "calculated", "desorption": {"log10_prefactor_per_second_at_250_C": 17.4, "log10_rate_constant_per_second": {"r²SCAN+rVV10": [3.0, 5.7, 7.6], "rev-vdW-DF2": [6.4, 8.5, 9.9], "optB88-vdW": [3.5, 6.2, 8.0], "HSE06-D3(BJ)": [2.5, 5.4, 7.3], "ωB97M-V": [1.6, 4.6, 6.7], "spread": [4.8, 3.9, 3.2]}}}, "fastest_reaction_by_r²SCAN+rVV10_at_250_C": {"equation": "O–H* + HfCl₄ → O–HfCl₃* + HCl", "sort": "exchange of its Cl with the face's O–H", "lengths_at_its_top_Å": {"O–H, parting": 1.39, "H–Cl, forming": 1.43, "Hf–O, forming": 2.1}, "reaction_energy_with_the_by_product_in_the_gas_eV": {"r²SCAN+rVV10": -0.56, "rev-vdW-DF2": -0.43, "optB88-vdW": -0.59, "HSE06-D3(BJ)": -0.66, "ωB97M-V": -0.67, "spread": "0.24 eV (43%)"}, "desorption_barrier_of_the_by_product_eV": {"r²SCAN+rVV10": 0.5, "rev-vdW-DF2": 0.4, "optB88-vdW": 0.49, "HSE06-D3(BJ)": 0.43, "ωB97M-V": 0.49, "spread": "0.10 eV (20%)"}, "vibrations": "calculated", "log10_prefactor_per_second_at_250_C": 12.5}}}, "inhibitor_on_the_clean_surfaces": {"oxidised Co": {"cell": "1.40 nm², 120 atoms before the gas, 1×1 k-points and 540 eV", "doubts": ["Some of these results are doubtful; see the notes after them."], "whole_molecule": {"held_by": "1 bond between its Si and the face's O and 2 bonds between its N and the face's Co", "shortest_distances_Å": {"its Si to the face's O": 1.84, "its N to the face's Co": 2.09}, "its_most_stretched_bond": "Si–N, by 9%", "bader_charge_of_the_bound_molecule_e": 0.16, "binding_energy_eV": {"r²SCAN+rVV10": -1.12, "rev-vdW-DF2": -0.71, "optB88-vdW": -0.97, "HSE06-D3(BJ)": -0.97, "spread": "0.41 eV (37%)"}, "vibrations": "calculated", "desorption": {"log10_prefactor_per_second_at_250_C": 21.9, "log10_rate_constant_per_second": {"r²SCAN+rVV10": [9.9, 12.2, "at once"], "rev-vdW-DF2": ["at once", "at once", "at once"], "optB88-vdW": [11.7, "at once", "at once"], "HSE06-D3(BJ)": [11.8, "at once", "at once"]}}}, "fastest_reaction_by_r²SCAN+rVV10_at_250_C": {"equation": "SiMe₂(NMe₂)₂ → SiMe₂(NMe₂)* + NMe₂*", "doubts": ["Some of these results are doubtful; see the notes after them."], "sort": "scission of its Si–NMe₂ bond", "lengths_at_its_top_Å": {"Si–N, parting": 2.44, "Si–O, forming": 1.76, "N–Co, forming": 2.02}, "bader_charge_of_the_gas's_atoms_at_its_end_e": 0.26, "reaction_energy_eV": {"r²SCAN+rVV10": -1.38, "rev-vdW-DF2": -1.21, "optB88-vdW": -1.44, "HSE06-D3(BJ)": -1.19, "spread": "0.25 eV (18%)"}, "vibrations": "calculated", "log10_prefactor_per_second_at_250_C": 14.8, "notes_on_the_results": {"doubts": ["By r²SCAN+rVV10 at 250 °C its product mostly falls back, so its rate rests on the assumed further step, and would be higher if that is quicker."]}}, "other_reactions": [{"equation": "O–H* + SiMe₂(NMe₂)₂ → O–SiMe₂(NMe₂)* + HNMe₂", "doubts": ["Some of these results are doubtful; see the notes after them."], "notes_on_the_results": {"doubts": ["Another proposed path, which might be lower, came to nothing in DFT.", "A path with a saddle 0.90 eV lower was passed over, for its poorer product or its other stages."]}}], "notes_on_the_results": {"doubts": ["The face has rearranged under the bound molecule, in that 2 of its Co–O bonds parted. The binding includes that, and no barrier to it was searched for."]}}, "SiO₂": {"cell": "1.45 nm², 101 atoms before the gas, 1×1 k-points and 540 eV", "whole_molecule": {"held_by": "2 hydrogen bonds between its N and the face's H", "shortest_distances_Å": {"its N to the face's H": 1.6}, "bader_charge_of_the_bound_molecule_e": 0.17, "binding_energy_eV": {"r²SCAN+rVV10": -1.3, "rev-vdW-DF2": -1.23, "optB88-vdW": -1.45, "HSE06-D3(BJ)": -1.28, "ωB97M-V": -1.21, "spread": "0.24 eV (18%)"}, "vibrations": "calculated", "desorption": {"log10_prefactor_per_second_at_250_C": 20.2, "log10_rate_constant_per_second": {"r²SCAN+rVV10": [5.7, 8.5, 10.3], "rev-vdW-DF2": [6.5, 9.1, 10.9], "optB88-vdW": [3.9, 7.0, 9.1], "HSE06-D3(BJ)": [5.9, 8.6, 10.4], "ωB97M-V": [6.7, 9.3, 11.0], "spread": [2.8, 2.3, 1.9]}}}, "fastest_reaction_by_r²SCAN+rVV10_at_250_C": {"equation": "O–H* + SiMe₂(NMe₂)₂ → O–SiMe₂(NMe₂)* + HNMe₂", "sort": "exchange of its NMe₂ with the face's O–H", "lengths_at_its_top_Å": {"O–H, parting": 1.95, "H–N, forming": 1.02, "Si–O, forming": 2.2}, "desorption_barrier_of_the_by_product_eV": {"r²SCAN+rVV10": 0.41, "rev-vdW-DF2": 0.37, "optB88-vdW": 0.54, "HSE06-D3(BJ)": 0.41, "ωB97M-V": 0.45, "spread": "0.17 eV (41%)"}, "vibrations": "calculated", "log10_prefactor_per_second_at_250_C": 11.3}}}, "inhibitor_layers": {"oxidised Co": {"form": "a layer of SiC₄H₁₂N from SiMe₂(NMe₂)₂, held by Si–O bonds, in place of some of the face's H (SiMe₂(NMe₂)₂ + H* → SiC₄H₁₂N* + C₂H₇N)", "molecules_in_the_cell": 4, "molecules_per_nm2": 2.8, "height_Å": 4.4, "bonds_to_the_face": {"Si–O": {"for_each_molecule": 1.0, "mean_Å": 1.62}}, "hydrogen_bonds": {"the face's O–H to its N": {"for_each_molecule": 1.0, "mean_Å": 1.97}}, "share_of_the_face_hidden_from_above": 0.99, "widest_opening_from_above_Å": 0.4, "widest_opening_with_one_missing_Å": 3.9, "face's_protons_left_in_the_cell": {"O–H": 4}, "energy_of_adding_the_first_eV": {"r²SCAN+rVV10": -1.21, "rev-vdW-DF2": -1.02, "optB88-vdW": -1.2, "HSE06-D3(BJ)": -1.22, "spread": "0.20 eV (17%)"}, "loss_by_heat": {"equation": "C₄H₁₂NOSi* + H* → C₄H₁₃NOSi", "doubts": ["Some of these results are doubtful; see the notes after them."], "reaction_energy_with_the_by_product_in_the_gas_eV": {"r²SCAN+rVV10": 2.45, "rev-vdW-DF2": 1.44, "optB88-vdW": 1.91, "HSE06-D3(BJ)": 2.67, "spread": "1.23 eV (50%)"}, "vibrations": "calculated", "log10_rate_per_molecule_per_second": {"r²SCAN+rVV10": [-8.0, -3.1, -0.3], "rev-vdW-DF2": [-0.3, 2.4, 4.3], "optB88-vdW": [-1.8, 1.5, 3.6], "HSE06-D3(BJ)": [-10.7, -5.4, -2.2], "spread": [10.4, 7.8, 6.5]}, "notes_on_the_results": {"doubts": ["Its saddle is very loose, or another motion's."]}}, "loss_by_H₂O": {"equation": "C₄H₁₂NOSi* + H₂O → C₄H₁₃NOSi + OH*", "doubts": ["Some of these results are doubtful; see the notes after them."], "reaction_energy_with_the_by_product_in_the_gas_eV": {"r²SCAN+rVV10": 0.9, "rev-vdW-DF2": 0.61, "optB88-vdW": 0.93, "HSE06-D3(BJ)": 1.04, "spread": "0.43 eV (48%)"}, "vibrations": "calculated", "log10_rate_per_molecule_per_second": {"r²SCAN+rVV10": [-1.3, 0.6, 1.4], "rev-vdW-DF2": [0.6, 0.9, 1.1], "optB88-vdW": [-1.7, 0.2, 0.9], "HSE06-D3(BJ)": [-3.0, -0.8, 0.1], "spread": [3.6, 1.7, 1.3]}, "notes_on_the_results": {"doubts": ["This is of H₂O's binding. The face has rearranged under the bound molecule, in that 1 of its Co–O bonds parted. The binding includes that, and no barrier to it was searched for."]}}, "notes_on_the_results": {"doubts": ["The direct exchange is slow. This form is taken to come instead from the faster scission of the Si–N bond, whose amide then takes a proton of the face's and leaves as the amine, by steps whose barriers weren't calculated."]}}, "SiO₂": {"form": "a layer of SiC₄H₁₂N from SiMe₂(NMe₂)₂, held by Si–O bonds, in place of some of the face's H (SiMe₂(NMe₂)₂ + H* → SiC₄H₁₂N* + C₂H₇N)", "molecules_in_the_cell": 3, "molecules_per_nm2": 2.1, "height_Å": 3.8, "bonds_to_the_face": {"Si–O": {"for_each_molecule": 1.0, "mean_Å": 1.68}}, "share_of_the_face_hidden_from_above": 0.74, "widest_opening_from_above_Å": 4.0, "widest_opening_with_one_missing_Å": 6.1, "face's_protons_left_in_the_cell": {"O–H": 3}, "energy_of_adding_the_first_eV": {"r²SCAN+rVV10": -1.47, "rev-vdW-DF2": -1.4, "optB88-vdW": -1.56, "HSE06-D3(BJ)": -1.49, "ωB97M-V": -1.41, "spread": "0.16 eV (11%)"}, "loss_by_heat": {"equation": "C₄H₁₂NOSi* + H* → C₄H₁₃NOSi", "doubts": ["Some of these results are doubtful; see the notes after them."], "reaction_energy_with_the_by_product_in_the_gas_eV": {"r²SCAN+rVV10": 2.52, "rev-vdW-DF2": 2.26, "optB88-vdW": 2.59, "HSE06-D3(BJ)": 2.54, "ωB97M-V": 2.56, "spread": "0.33 eV (13%)"}, "vibrations": "calculated", "log10_rate_per_molecule_per_second": {"r²SCAN+rVV10": [-11.2, -6.6, -3.4], "rev-vdW-DF2": [-9.2, -4.9, -2.0], "optB88-vdW": [-10.5, -5.7, -2.6], "HSE06-D3(BJ)": [-10.9, -6.3, -3.2], "ωB97M-V": [-10.9, -6.3, -3.2], "spread": [2.0, 1.7, 1.4]}, "notes_on_the_results": {"doubts": ["Another proposed path, which might be lower, came to nothing in DFT.", "A path with a saddle 0.22 eV lower was passed over, for its poorer product or its other stages.", "The layer is crowded, in that its weakest molecule gains 0.5 eV less than a lone one in r²SCAN+rVV10. Any one molecule's loss can relieve that, so a fast loss may only thin the layer."]}}, "loss_by_H₂O": {"equation": "C₄H₁₂NSi* + H₂O → C₄H₁₃NOSi + H*", "doubts": ["Some of these results are doubtful; see the notes after them."], "reaction_energy_with_the_by_product_in_the_gas_eV": {"r²SCAN+rVV10": 0.35, "rev-vdW-DF2": 0.25, "optB88-vdW": 0.52, "HSE06-D3(BJ)": 0.47, "ωB97M-V": 0.52, "spread": "0.27 eV (77%)"}, "vibrations": "calculated", "log10_rate_per_molecule_per_second": {"r²SCAN+rVV10": [-10.5, -8.3, -6.8], "rev-vdW-DF2": [-10.3, -8.2, -6.7], "optB88-vdW": [-10.3, -8.2, -6.7], "HSE06-D3(BJ)": [-11.8, -9.4, -7.7], "ωB97M-V": [-11.7, -9.3, -7.7], "spread": [1.5, 1.2, 1.0]}, "notes_on_the_results": {"doubts": ["The layer is crowded, in that its weakest molecule gains 0.5 eV less than a lone one in r²SCAN+rVV10. Any one molecule's loss can relieve that, so a fast loss may only thin the layer."]}}}}, "precursor_on_a_full_layer": {"oxidised Co": {"cell": "1.40 nm², with 188 atoms in the slab and its layer, 1×1 k-points and a cutoff of 540 eV", "whole_molecule": {"held_by": "no bond or hydrogen bond, going by distances", "shortest_distances_Å": {"its Hf to an inhibitor's H": 3.17}, "height_of_its_Hf_above_the_undisturbed_layer's_highest_heavy_atom_Å": 3.0, "bader_charge_of_the_bound_molecule_e": 0.0, "binding_energy_eV": {"r²SCAN+rVV10": -0.39, "rev-vdW-DF2": -0.33, "optB88-vdW": -0.49, "HSE06-D3(BJ)": -0.46, "spread": "0.16 eV (41%)"}, "vibrations": "estimated", "desorption": {"log10_rate_constant_per_second": {"r²SCAN+rVV10": ["at once", "at once", "at once"], "rev-vdW-DF2": ["at once", "at once", "at once"], "optB88-vdW": [12.0, 12.9, "at once"], "HSE06-D3(BJ)": [12.3, "at once", "at once"]}}}}, "SiO₂": {"cell": "1.45 nm², with 152 atoms in the slab and its layer, 1×1 k-points and a cutoff of 540 eV", "whole_molecule": {"held_by": "bonding of its Hf to the face's O, bonding of its Hf to an inhibitor's N and hydrogen bonding of its Cl to the face's H", "shortest_distances_Å": {"its Cl to the face's H": 2.38, "its Hf to an inhibitor's N": 2.51, "its Hf to the face's O": 2.29}, "height_of_its_Hf_above_the_undisturbed_layer's_highest_heavy_atom_Å": -0.4, "bader_charge_of_the_bound_molecule_e": -0.09, "binding_energy_eV": {"r²SCAN+rVV10": -1.1, "rev-vdW-DF2": -0.74, "optB88-vdW": -1.0, "HSE06-D3(BJ)": -1.06, "ωB97M-V": -1.35, "spread": "0.61 eV (55%)"}, "vibrations": "estimated", "desorption": {"log10_prefactor_per_second_at_250_C": 17.4, "log10_rate_constant_per_second": {"r²SCAN+rVV10": [4.7, 7.1, 8.8], "rev-vdW-DF2": [8.9, 10.5, 11.6], "optB88-vdW": [5.8, 8.1, 9.6], "HSE06-D3(BJ)": [5.1, 7.4, 9.0], "ωB97M-V": [1.6, 4.7, 6.7], "spread": [7.3, 5.8, 4.9]}}}}}, "precursor_on_a_layer_with_one_molecule_missing": {"oxidised Co": {"cell": "1.40 nm², with 171 atoms in the slab and its layer, 1×1 k-points and a cutoff of 540 eV", "doubts": ["Some of these results are doubtful; see the notes after them."], "whole_molecule": {"held_by": "bonding of its Hf to the face's O, bonding of its Cl to the face's Co and hydrogen bonding of its Cl to the face's H", "shortest_distances_Å": {"its Cl to the face's Co": 2.29, "its Hf to the face's O": 2.07}, "height_of_its_Hf_above_the_undisturbed_layer's_highest_heavy_atom_Å": -1.6, "bader_charge_of_the_bound_molecule_e": -0.16, "binding_energy_eV": {"r²SCAN+rVV10": -3.26, "rev-vdW-DF2": -2.93, "optB88-vdW": -3.19, "HSE06-D3(BJ)": -3.54, "spread": "0.61 eV (19%)"}, "vibrations": "estimated", "desorption": {"log10_prefactor_per_second_at_250_C": 17.9, "log10_rate_constant_per_second": {"r²SCAN+rVV10": [-20.2, -12.9, -8.0], "rev-vdW-DF2": [-16.3, -9.8, -5.4], "optB88-vdW": [-19.5, -12.3, -7.5], "HSE06-D3(BJ)": [-23.6, -15.7, -10.3], "spread": [7.3, 5.9, 4.9]}}}, "other_reactions": [{"equation": "O–[C₄H₁₂NSi]* + HfCl₄ → O–HfCl₃* + [C₄H₁₂NSi]Cl, where the inhibitor's group is in square brackets", "doubts": ["Some of these results are doubtful; see the notes after them."], "r²SCAN+rVV10": {"reaction_energy_with_the_by_product_in_the_gas_eV": -0.91}, "notes_on_the_results": {"doubts": ["Other bonds changed too, or an inhibitor was pushed up, and the energies include that."]}}], "notes_on_the_results": {"doubts": ["Other bonds changed too, or an inhibitor was pushed up, and the energies include that."]}}, "SiO₂": {"cell": "1.45 nm², with 135 atoms in the slab and its layer, 1×1 k-points and a cutoff of 540 eV", "whole_molecule": {"held_by": "bonding of its Hf to the face's O, bonding of its Hf to an inhibitor's N and hydrogen bonding of its Cl to the face's H", "shortest_distances_Å": {"its Cl to the face's H": 2.46, "its Hf to an inhibitor's N": 2.49, "its Hf to the face's O": 2.26}, "height_of_its_Hf_above_the_undisturbed_layer's_highest_heavy_atom_Å": -0.7, "bader_charge_of_the_bound_molecule_e": -0.1, "binding_energy_eV": {"r²SCAN+rVV10": -1.16, "rev-vdW-DF2": -0.82, "optB88-vdW": -1.07, "HSE06-D3(BJ)": -1.2, "ωB97M-V": -1.4, "spread": "0.58 eV (50%)"}, "vibrations": "estimated", "desorption": {"log10_prefactor_per_second_at_250_C": 18.0, "log10_rate_constant_per_second": {"r²SCAN+rVV10": [4.1, 6.8, 8.5], "rev-vdW-DF2": [8.1, 10.0, 11.3], "optB88-vdW": [5.1, 7.6, 9.2], "HSE06-D3(BJ)": [3.6, 6.4, 8.2], "ωB97M-V": [1.2, 4.4, 6.6], "spread": [6.9, 5.6, 4.7]}}}, "fastest_reaction_by_r²SCAN+rVV10_at_250_C": {"equation": "O–H* + HfCl₄ → O–HfCl₃* + HCl", "doubts": ["Some of these results are doubtful; see the notes after them."], "sort": "exchange of its Cl with the face's O–H", "lengths_at_its_top_Å": {"O–H, parting": 2.2, "H–Cl, forming": 1.32, "Hf–O, forming": 2.01}, "reaction_energy_with_the_by_product_in_the_gas_eV": {"r²SCAN+rVV10": -0.53, "rev-vdW-DF2": -0.35, "optB88-vdW": -0.58, "HSE06-D3(BJ)": -0.57, "ωB97M-V": -0.74, "spread": "0.39 eV (74%)"}, "vibrations": "from the clean face and estimated", "log10_prefactor_per_second_at_250_C": 13.1, "notes_on_the_results": {"doubts": ["Its saddle is so flat that the precursor's and the reacting atoms' vibrations show no unstable mode, so it may be only a shoulder.", "In the learned potential its products didn't keep the equation's bonds while they lay together on the surface, so only their energy apart is given.", "The search met a form of the layer that lies 0.30 eV below the one that it was given, and its energies count from that."]}}, "other_reactions": [{"equation": "O–[C₄H₁₂NSi]* + HfCl₄ → O–HfCl₃* + [C₄H₁₂NSi]Cl, where the inhibitor's group is in square brackets", "r²SCAN+rVV10": {"reaction_energy_with_the_by_product_in_the_gas_eV": 0.0}, "notes_on_the_results": {"doubts": ["The search met a form of the layer that lies 0.30 eV below the one that it was given, and its energies count from that."]}}], "notes_on_the_results": {"doubts": ["The search met a form of the layer that lies 0.30 eV below the one that it was given, and its energies count from that."]}}}, "comparison": {"about": "These are calculated steps on ideal slabs, and no forecast of whether or where a film grows, even where the methods agree. A rule that we built on such steps called 22 of 50 published cases of selective deposition rightly (44%), where always saying “no selectivity” gets 25. What follows comes from the same states as the rates above. The precursor's uptake is how often an empty site gains it for at least a second. Where the bound molecule stays that long, every collision is assumed to count, less any that a calculated saddle before that state turns back. Otherwise it's the collisions times the chance of its likeliest reaction that leaves its central atom there. It has a range where a product can fall back or carry that atom off, or where the whole molecule, if it ignored its neighbours, would fill most sites but leaves within a second, as the further step that uses that state up takes a second or no time. Where r²SCAN+rVV10 has a by-product leave within that second, its calculated exit is the further step, and gives no range. By our own criterion the inhibitor stays where a lone molecule takes the layer's form within 100 s at 100 Pa, and then can't return to the gas within a second. A form that loses an H to a metal, or an acidic one to a bare metallic nitride's N or a metal's adsorbed O (whose hop to the metal is assumed), stays instead unless it's over 0.2 eV uphill in free energy, with that H adsorbed or gone as H₂ at 0.1 Pa, and always where we lack the H's energy. The layer is then taken to be complete, unless heat removes one of its molecules, or takes one over the top of a scission on a metal (other than a β hydrogen's), within a second, which may only thin it, and the precursor then has no rate. Nor has it where a form that wouldn't last crosses such a top, or loses one of two fragments other than H, sooner than it returns to the gas. Otherwise, where no form stays the surface is taken to be clean, though a few molecules may still break there, and where only another form does, whose layer wasn't calculated, the precursor has no rate. A layer is full by our own cut-off on what a further molecule gains, and a missing molecule's site is as it was before the inhibitor came. Further bonds, cross-links and reactions of a molecule's leftover ligands are left out, and only a few sorts of loss were searched. A form that has given off a by-product is assumed not to return, though on a hydroxylated oxide it might, by taking a neighbouring OH's proton.", "the_inhibitor's_fate": {"oxidised Co": {"r²SCAN+rVV10": ["stays", "stays", "stays"], "rev-vdW-DF2": ["reacts too slowly to stay", "reacts too slowly to stay", "reacts too slowly to stay"], "optB88-vdW": ["stays", "thins or decomposes", "thins or decomposes"], "HSE06-D3(BJ)": ["stays", "stays", "stays"]}, "SiO₂": {"r²SCAN+rVV10": ["stays", "stays", "stays"], "rev-vdW-DF2": ["stays", "stays", "stays"], "optB88-vdW": ["stays", "stays", "stays"], "HSE06-D3(BJ)": ["stays", "stays", "stays"], "ωB97M-V": ["stays", "stays", "stays"]}}, "log10_of_the_precursor's_uptake_on_oxidised Co_over_that_on_SiO₂": {"without the inhibitor": {"r²SCAN+rVV10": [0.0, 0.0, 0.0], "rev-vdW-DF2": [0.1, 0.4, 1.0], "optB88-vdW": [0.0, 0.0, 0.1], "HSE06-D3(BJ)": [0.0, 0.0, 0.0], "spread": [0.1, 0.4, 1.0]}}, "at_250_C": {"the inhibitor": "By r²SCAN+rVV10, on oxidised Co the inhibitor stays, and on SiO₂ it stays. On oxidised Co the layer is taken to form by a scission of Si–N and then the amine's leaving, whose barriers weren't all calculated. On oxidised Co H₂O removes a better-held molecule of the layer in about 10^-1 s (C₄H₁₂NOSi* + H₂O → C₄H₁₃NOSi + OH*, +0.9 eV). What that leaves can differ from the calculated gap. On oxidised Co each of its molecules keeps a reactive group on its Si, whose further reactions are left out. On SiO₂ one more molecule would still lower the free energy, by up to 0.5 eV, so a real layer may be denser, and may block better. On SiO₂ each of its molecules keeps a reactive group on its Si, whose further reactions are left out. By rev-vdW-DF2, on oxidised Co it reacts too slowly to stay. By optB88-vdW, on oxidised Co it thins or decomposes.", "without the inhibitor": "By r²SCAN+rVV10, on oxidised Co the precursor binds by 3.0 eV and stays, and is assumed to be taken up at every collision, which is an upper limit, as any barrier on its way in is left out. On oxidised Co the face has to rearrange to reach its bound state. On SiO₂ the precursor is taken up by reacting (O–H* + HfCl₄ → O–HfCl₃* + HCl), at about 10^4 s⁻¹. Its calculated uptake is within tenfold on the two by all 4 methods. It's over 1 s⁻¹ on both by all 4 methods."}}, "run_times": {"about": "Measured hours of all the calculations that this pair draws on, most of which other records share. A card is a GPU.", "programs": ["dft", "dft", "PET-MAD-S 1.6.0", "PET-OMat-S 1.0.0", "simple-dftd3 1.7"], "r²SCAN+rVV10": {"core_hours": 2815.79, "card_hours": 2.61}, "rev-vdW-DF2": {"core_hours": 118.74}, "optB88-vdW": {"core_hours": 139.06}, "HSE06-D3(BJ)": {"core_hours": 817.72, "card_hours": 0.38}, "ωB97M-V": {"core_hours": 30.64, "card_hours": 0.32}, "searches, and other runs": {"core_hours": 748.89, "card_hours": 0.43}}}